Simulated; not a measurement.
{"formula": "BaGeV2O8", "space_group": "C2/m", "property": "electronic permittivity and Born charges", "method": {"name": "HSE06 perturbation theory, with the ions held, on the structure from r²SCAN", "program": "dft", "known_error": "In our tests of HSE06 on 19 crystals without moments, the electronic permittivity was typically 2% from the measured one, and at worst 35% too low."}, "notes": ["The indices and the reflectance, at normal incidence, hold well below the gap and above the vibrations, and the polarisability is by Clausius and Mossotti's relation. A single permittivity is a mean over directions, and the single index and the reflectance follow from the mean electronic permittivity. The principal indices are listed lowest first, and the birefringence is their spread.", "Tensors have x along a and y in the plane of a and b, and a Born tensor is that of the atom at its site's listed position, with a row for each direction of the field. An element's sites are numbered in the structure's order.", "The structure's stability wasn't tested in HSE06.", "The remaining notes are on the crystal's structure and ground state.", "In our tests on thirteen oxides of pentavalent V, the gap in r²SCAN was from 13% narrower than the measured one to 30% wider, and more often wider."], "values": {"electronic_permittivity": 3.42, "refractive_index": 1.85, "principal_refractive_indices": [1.82, 1.838, 1.886], "birefringence": 0.066, "reflectance_below_the_gap": 0.089, "electronic_polarisability_Å3_per_formula_unit": 18.7, "electronic_permittivity_tensor": [[3.32, 0, 0.02], [0, 3.56, 0], [0.02, 0, 3.37]], "born_charges_e": [{"site": "Ba", "mean": 2.81, "tensor": [[2.4, 0, 0.34], [0, 2.69, 0], [-0.31, 0, 3.34]]}, {"site": "Ge", "mean": 5.26, "tensor": [[5.55, 0, -1.58], [0, 5.96, 0], [1.23, 0, 4.28]]}, {"site": "V", "mean": 3.84, "tensor": [[3.64, 0, 0.45], [0, 4.16, 0], [-0.18, 0, 3.7]]}, {"site": "O1", "mean": -1.93, "tensor": [[-3.05, 0, -1.22], [0, -1.01, 0], [-1.43, 0, -1.72]]}, {"site": "O2", "mean": -1.64, "tensor": [[-1.25, 0, 0.53], [0, -0.9, 0], [0.88, 0, -2.77]]}, {"site": "O3", "mean": -2.15, "tensor": [[-1.66, -1.19, 0.43], [-1.19, -3.29, 0.45], [0.13, 0.47, -1.51]]}]}, "structure": {"cell": {"a": 8.5, "b": 5.482, "c": 7.571, "beta": 94.2}, "sites": [["Ba", "2a", 0, 0, 0], ["Ge", "2c", 0, 0, 0.5], ["V", "4i", 0.3715, 0, 0.7001], ["O", "4i", 0.2184, 0, 0.5456], ["O", "4i", 0.3163, 0, 0.9055], ["O", "8j", 0.0156, 0.2366, 0.3216]], "relaxed_in": "r²SCAN", "starting_structure": "a calculated one, made by putting other elements into a structure from the Materials Project or the Crystallography Open Database and relaxing it with the learned potential PET-OMat"}, "ground_state": {"method": "r²SCAN", "program": "dft", "energy_above_hull_meV_per_atom": 0, "magnetic_order": "none"}, "run_times": {"this_property": ["HSE06 single point (12 atoms, 18 k-points): 8 s on 16 vCPUs (AMD EPYC).", "HSE06 DFPT permittivity and Born charges with their ground state (12 atoms, 18 k-points, further k-points of its own for the field's response): 42 s on 16 vCPUs (AMD EPYC).", "Together these used 13 vCPU-minutes."]}}